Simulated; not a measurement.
{"material": "amorphous Al₀.₅Si₀.₅O₁.₀₇N₀.₄₆ on Ga₂AsP", "family": "amorphous insulators on silicon, germanium and other cubic channels", "design": {"channel": "Ga2AsP", "host": "Si", "guest": "Al", "share": 0.5, "nitrogen": 0.3}, "what": "one periodic stack of amorphous Al₀.₅Si₀.₅O₁.₀₇N₀.₄₆ and Ga₂AsP(001), with two interfaces", "formula": "Al30Ga48As20N30O72P20Si30", "method": "A stack is periodic, with two abrupt interfaces on Ga₂AsP(001), and has no native oxide, interlayer, hydrogen or fixed charge. Both of the channel's faces end in Ga. The insulator has just enough extra anions to take the electrons of the faces' cut bonds. The channel is an unstrained, ordered cell of eight atoms, and not a random alloy. The insulator was melted and quenched between the faces by the learned potential PET-MAD, with every mass set to 25 u, under restraints that keep the channel whole, its back bonds free of anions, the anions apart and the film unpolarised. Then r²SCAN relaxed it for up to about eight steps at one k-point, with the channel's inner planes held, and lined up the two sides by the potentials at their atoms. The insulator's edges are medians over 6 cells of the glass alone, which PET-MAD quenched and r²SCAN relaxed. They are from PBE0 with 1/ε∞ of exact exchange, in one snapshot of PET-MAD's zero-point and 300 K vibrations. The channel's edges are HSE06's at r²SCAN's lattice, with the valence edge raised as spin–orbit coupling raises r²SCAN's. The code is our DFT code, but for the channel's lattice and spin–orbit shift and the glass's ε∞, which are VASP's.", "check_against_measurements": {"summary": "This method failed its check, against internal photoemission from one group on 12 channels and photoemission from seven groups on silicon. Between channels, a change in the insulator's conduction edge over the channel's valence edge was 0.68 eV off (root mean square), where 0.5 was allowed and predicting no change gives 0.70. A change of insulator was 0.69 eV off for electrons, against 0.64, and 0.87 for holes, against 0.92. Without silica, both were about twice as far off as predicting no change. Against internal photoemission, the conduction edges of insulators other than silica lay 0.5 eV too low on silicon, on average, and 0.5 eV too high on germanium. Barriers for holes were 0.7 eV too high on average, and Al₂O₃'s and HfO₂'s on silicon 0.9 to 2.3 eV too high. Nine of the alloy channels weren't compared, SiGe among them. The channel's gap, which the barrier for electrons subtracts, is unchecked, as are the density, the permittivity and the bonds.", "properties": {}}, "caveats": ["The potential feels no long-range field, and it sets where the ions near the interface end up, and so the interface's dipole. Melting eight pairs again in r²SCAN moved their mean barriers by up to 0.7 eV, and the standard errors leave that out.", "A stack has a gap if r²SCAN gives it over 0.3 eV at its one k-point. The others are averaged in, and the mean is unsound if they are the majority.", "By our own rule, a cell is partly crystallised if its cations' strongest Bragg peak is over half a perfect crystal's. Glassy ones have 0.15 to 0.4 of it, and some lie between.", "The hybrid's gaps of these glasses can miss those of real films by about 2 eV either way. Silica's is 9.9 eV against a measured 8.9 (Afanas'ev and Stesmans, 2000)."], "this_stack": {"electron_barrier_ev": 1.847, "hole_barrier_ev": 2.754, "r2scan_gap_at_one_k_point_ev": 1.545}, "mean_of_all_stacks": {"electron_barrier_ev": 2.477, "hole_barrier_ev": 2.123, "percent_with_a_gap": 90.0}, "partly_crystallised": false, "strongest_bragg_peak_of_the_cations": 0.192, "mean_atom_of_the_channel_faces": {"bonds_to_insulator_anions": 1.75, "bonds_to_insulator_cations": 0.25, "bonds_along_the_face": 0.0, "share_with_under_four_bonds": 0.25}, "largest_force_left_ev_angstrom": 0.093, "quench_ps": 13.8, "structure_from_learned_potential": {"lattice_angstrom": [[11.115, 0.0, 0.0], [0.0, 11.115, 0.0], [0.0, 0.0, 32.56]], "sites_fractional": [["Ga", 0.0108, 0.9873, 0.4386], ["Ga", 0.2383, 0.2642, 0.4199], ["Ga", 0.0185, 0.5336, 0.4261], ["Ga", 0.2316, 0.7442, 0.4283], ["Ga", 0.468, 0.9378, 0.426], ["Ga", 0.7959, 0.2955, 0.4257], ["Ga", 0.5216, 0.5426, 0.4386], ["Ga", 0.7291, 0.7223, 0.4104], ["P", 0.1231, 0.3915, 0.3809], ["As", 0.3801, 0.1226, 0.3896], ["P", 0.1261, 0.8834, 0.3844], ["As", 0.3751, 0.6229, 0.3871], ["P", 0.6267, 0.3843, 0.3911], ["As", 0.8859, 0.1226, 0.3909], ["P", 0.6213, 0.8771, 0.3809], ["As", 0.8869, 0.6279, 0.3759], ["Ga", 0.0054, 0.2488, 0.3422], ["Ga", 0.2473, 0.0054, 0.3423], ["Ga", 0.0132, 0.7621, 0.3395], ["Ga", 0.254, 0.5056, 0.3404], ["Ga", 0.5107, 0.2543, 0.3451], ["Ga", 0.7506, 0.0075, 0.3424], ["Ga", 0.4972, 0.7436, 0.3408], ["Ga", 0.7431, 0.4974, 0.3416], ["P", 0.125, 0.125, 0.2987], ["As", 0.375, 0.375, 0.2987], ["P", 0.125, 0.625, 0.2987], ["As", 0.375, 0.875, 0.2987], ["P", 0.625, 0.125, 0.2987], ["As", 0.875, 0.375, 0.2987], ["P", 0.625, 0.625, 0.2987], ["As", 0.875, 0.875, 0.2987], ["Ga", 0.0044, 0.0, 0.256], ["Ga", 0.2456, 0.25, 0.256], ["Ga", 0.0044, 0.5, 0.256], ["Ga", 0.2456, 0.75, 0.256], ["Ga", 0.5044, 0.0, 0.256], ["Ga", 0.7456, 0.25, 0.256], ["Ga", 0.5044, 0.5, 0.256], ["Ga", 0.7456, 0.75, 0.256], ["P", 0.125, 0.375, 0.2134], ["As", 0.375, 0.125, 0.2134], ["P", 0.125, 0.875, 0.2134], ["As", 0.375, 0.625, 0.2134], ["P", 0.625, 0.375, 0.2134], ["As", 0.875, 0.125, 0.2134], ["P", 0.625, 0.875, 0.2134], ["As", 0.875, 0.625, 0.2134], ["Ga", 0.0044, 0.25, 0.1707], ["Ga", 0.2456, 0.0, 0.1707], ["Ga", 0.0044, 0.75, 0.1707], ["Ga", 0.2456, 0.5, 0.1707], ["Ga", 0.5044, 0.25, 0.1707], ["Ga", 0.7456, 0.0, 0.1707], ["Ga", 0.5044, 0.75, 0.1707], ["Ga", 0.7456, 0.5, 0.1707], ["P", 0.125, 0.125, 0.128], ["As", 0.375, 0.375, 0.128], ["P", 0.125, 0.625, 0.128], ["As", 0.375, 0.875, 0.128], ["P", 0.625, 0.125, 0.128], ["As", 0.875, 0.375, 0.128], ["P", 0.625, 0.625, 0.128], ["As", 0.875, 0.875, 0.128], ["Ga", 0.0029, 0.0053, 0.0835], ["Ga", 0.246, 0.2536, 0.0832], ["Ga", 0.9959, 0.5019, 0.0822], ["Ga", 0.2403, 0.7544, 0.0871], ["Ga", 0.5061, 0.9991, 0.084], ["Ga", 0.7506, 0.2532, 0.0835], ["Ga", 0.5052, 0.4983, 0.0867], ["Ga", 0.7416, 0.7531, 0.088], ["P", 0.131, 0.3889, 0.0392], ["As", 0.3751, 0.1225, 0.0387], ["P", 0.1156, 0.8672, 0.042], ["As", 0.3861, 0.6406, 0.0504], ["P", 0.6214, 0.3728, 0.0393], ["As", 0.8895, 0.146, 0.038], ["P", 0.6431, 0.8837, 0.0443], ["As", 0.8483, 0.6291, 0.0407], ["Ga", 0.0517, 0.2446, 0.9921], ["Ga", 0.2267, 0.0015, 0.0006], ["Ga", 0.9558, 0.7763, 0.999], ["Ga", 0.2684, 0.5233, 0.0049], ["Ga", 0.5391, 0.2158, 0.9984], ["Ga", 0.7716, 0.0059, 0.998], ["Ga", 0.5083, 0.7644, 0.0048], ["Ga", 0.6713, 0.5492, 0.0002], ["O", 0.8387, 0.6552, 0.7405], ["Si", 0.1291, 0.7988, 0.7111], ["N", 0.0354, 0.8939, 0.4859], ["O", 0.0782, 0.3176, 0.6242], ["Al", 0.186, 0.2186, 0.7666], ["Al", 0.1847, 0.2004, 0.9205], ["O", 0.1614, 0.8666, 0.9396], ["O", 0.4496, 0.0927, 0.7918], ["Al", 0.797, 0.5257, 0.8537], ["Si", 0.8563, 0.1255, 0.5066], ["O", 0.0453, 0.5817, 0.6148], ["O", 0.2344, 0.6639, 0.9774], ["O", 0.019, 0.8985, 0.722], ["O", 0.7434, 0.6654, 0.8291], ["Si", 0.0199, 0.7393, 0.4901], ["O", 0.774, 0.5236, 0.5156], ["N", 0.1329, 0.6475, 0.9019], ["Si", 0.7441, 0.4805, 0.6323], ["N", 0.1307, 0.1053, 0.9665], ["O", 0.6392, 0.2302, 0.5856], ["N", 0.8989, 0.9119, 0.9682], ["O", 0.1888, 0.2863, 0.4706], ["Si", 0.1714, 0.013, 0.8411], ["Al", 0.436, 0.9448, 0.8032], ["Al", 0.1464, 0.6527, 0.5738], ["O", 0.0678, 0.674, 0.6929], ["Si", 0.5013, 0.9126, 0.5791], ["O", 0.3001, 0.93, 0.8398], ["Al", 0.3442, 0.709, 0.77], ["O", 0.4747, 0.4288, 0.7019], ["O", 0.5159, 0.9688, 0.4822], ["Al", 0.3772, 0.1006, 0.6495], ["O", 0.8811, 0.0772, 0.8285], ["Si", 0.4735, 0.229, 0.7781], ["Si", 0.0013, 0.4385, 0.6289], ["O", 0.4417, 0.4955, 0.9082], ["Si", 0.0965, 0.2628, 0.5081], ["N", 0.4039, 0.8557, 0.7569], ["O", 0.2414, 0.7749, 0.5987], ["O", 0.9733, 0.6495, 0.9628], ["N", 0.4183, 0.6129, 0.648], ["O", 0.999, 0.4592, 0.6784], ["N", 0.3369, 0.3055, 0.7637], ["Al", 0.865, 0.6704, 0.7922], ["N", 0.6568, 0.637, 0.4514], ["Si", 0.1278, 0.6632, 0.7931], ["O", 0.8949, 0.4266, 0.4449], ["O", 0.7753, 0.0139, 0.4889], ["O", 0.7679, 0.2665, 0.7994], ["O", 0.2277, 0.4147, 0.6979], ["N", 0.5585, 0.6339, 0.9691], ["O", 0.7443, 0.9923, 0.6239], ["O", 0.1765, 0.7558, 0.757], ["Al", 0.1379, 0.1659, 0.5927], ["O", 0.1544, 0.0833, 0.8855], ["O", 0.911, 0.5277, 0.8952], ["Al", 0.0404, 0.9804, 0.9376], ["O", 0.8528, 0.8567, 0.7845], ["O", 0.0201, 0.2938, 0.7866], ["Si", 0.4025, 0.373, 0.9333], ["Al", 0.8634, 0.4055, 0.4985], ["O", 0.0051, 0.7075, 0.8133], ["O", 0.2397, 0.5488, 0.5519], ["O", 0.9264, 0.2636, 0.8753], ["N", 0.2642, 0.6667, 0.8216], ["O", 0.8097, 0.5811, 0.6673], ["O", 0.8014, 0.2542, 0.4854], ["Si", 0.4982, 0.5403, 0.6092], ["Al", 0.6214, 0.6938, 0.5699], ["O", 0.4348, 0.8449, 0.5405], ["O", 0.7163, 0.4498, 0.7318], ["Al", 0.6194, 0.3467, 0.7082], ["N", 0.6676, 0.3665, 0.6546], ["O", 0.179, 0.1043, 0.8029], ["N", 0.7685, 0.8948, 0.7013], ["O", 0.4923, 0.0411, 0.9105], ["Al", 0.0081, 0.3868, 0.8923], ["Al", 0.9024, 0.9131, 0.8352], ["N", 0.0937, 0.0115, 0.5737], ["N", 0.6999, 0.1818, 0.8751], ["N", 0.3537, 0.8379, 0.4532], ["Si", 0.5501, 0.9658, 0.9482], ["O", 0.5359, 0.2917, 0.8188], ["Si", 0.8685, 0.9209, 0.7401], ["Al", 0.3633, 0.7872, 0.8571], ["Al", 0.239, 0.9312, 0.5775], ["Si", 0.5677, 0.2934, 0.6221], ["O", 0.6048, 0.6714, 0.8887], ["O", 0.5619, 0.8051, 0.6042], ["N", 0.1042, 0.6566, 0.4547], ["O", 0.897, 0.0283, 0.9029], ["N", 0.2521, 0.8371, 0.6851], ["O", 0.905, 0.8071, 0.64], ["N", 0.6869, 0.7638, 0.5251], ["Al", 0.1718, 0.2662, 0.6703], ["O", 0.9007, 0.0688, 0.747], ["N", 0.2557, 0.9713, 0.5208], ["O", 0.1744, 0.2411, 0.5482], ["Si", 0.3733, 0.9083, 0.7099], ["Al", 0.3448, 0.7631, 0.643], ["Si", 0.8438, 0.9356, 0.6532], ["N", 0.3661, 0.5813, 0.7365], ["N", 0.5133, 0.8207, 0.8331], ["Si", 0.9837, 0.6538, 0.9139], ["Si", 0.4719, 0.584, 0.6968], ["O", 0.8406, 0.128, 0.5552], ["O", 0.3092, 0.2886, 0.909], ["O", 0.9431, 0.0383, 0.6626], ["Al", 0.8947, 0.1864, 0.7877], ["N", 0.6342, 0.09, 0.9706], ["O", 0.4484, 0.8955, 0.9751], ["Si", 0.3454, 0.4245, 0.7311], ["N", 0.1066, 0.438, 0.8495], ["Al", 0.8107, 0.8816, 0.9175], ["O", 0.5234, 0.2871, 0.942], ["Al", 0.6574, 0.9247, 0.5095], ["Si", 0.741, 0.5811, 0.7149], ["Si", 0.8474, 0.1433, 0.8736], ["O", 0.389, 0.974, 0.6058], ["O", 0.894, 0.5016, 0.8102], ["N", 0.1011, 0.5266, 0.7686], ["N", 0.0165, 0.1234, 0.4955], ["O", 0.8673, 0.4338, 0.6097], ["Si", 0.099, 0.9985, 0.5205], ["O", 0.0738, 0.3166, 0.936], ["Si", 0.6444, 0.768, 0.8522], ["Al", 0.104, 0.516, 0.7125], ["O", 0.6623, 0.8786, 0.9365], ["Al", 0.3727, 0.5433, 0.5279], ["O", 0.0015, 0.3688, 0.518], ["O", 0.4738, 0.6061, 0.5635], ["O", 0.0589, 0.9224, 0.839], ["Al", 0.6236, 0.8133, 0.693], ["N", 0.367, 0.7241, 0.909], ["O", 0.6923, 0.4184, 0.8589], ["O", 0.4289, 0.5018, 0.4821], ["Al", 0.5935, 0.162, 0.916], ["O", 0.4709, 0.3973, 0.6054], ["O", 0.4767, 0.8491, 0.6771], ["N", 0.2378, 0.1604, 0.6355], ["O", 0.3765, 0.0476, 0.7002], ["N", 0.1191, 0.1917, 0.7167], ["Al", 0.9507, 0.6652, 0.6534], ["N", 0.6508, 0.5698, 0.6062], ["O", 0.5677, 0.2374, 0.7404], ["O", 0.8789, 0.7048, 0.4772], ["Al", 0.0202, 0.0738, 0.7063], ["Si", 0.0293, 0.4347, 0.8042], ["O", 0.6054, 0.9979, 0.5578], ["N", 0.6079, 0.6552, 0.7062], ["Si", 0.673, 0.2903, 0.8363], ["Si", 0.3762, 0.908, 0.4986], ["O", 0.0498, 0.7123, 0.5378], ["Al", 0.2045, 0.5625, 0.8625], ["Si", 0.4937, 0.6333, 0.9204], ["O", 0.5002, 0.1934, 0.6486], ["O", 0.9139, 0.7714, 0.8963], ["Si", 0.7477, 0.6542, 0.4943], ["Al", 0.716, 0.0959, 0.5849], ["O", 0.3538, 0.4068, 0.978], ["Si", 0.2254, 0.7304, 0.9338], ["O", 0.7515, 0.8743, 0.8607]]}, "structure_after_r2scan": {"lattice_angstrom": [[11.115, 0.0, 0.0], [0.0, 11.115, 0.0], [0.0, 0.0, 32.56]], "sites_fractional": [["Ga", 0.0082, 0.9813, 0.441], ["Ga", 0.2379, 0.2585, 0.4192], ["Ga", 0.0143, 0.5225, 0.4256], ["Ga", 0.2262, 0.736, 0.4278], ["Ga", 0.4633, 0.9305, 0.4267], ["Ga", 0.7926, 0.2856, 0.4245], ["Ga", 0.519, 0.5331, 0.4373], ["Ga", 0.7267, 0.7197, 0.4115], ["P", 0.124, 0.3875, 0.3804], ["As", 0.3794, 0.1172, 0.3901], ["P", 0.1231, 0.8804, 0.3854], ["As", 0.3737, 0.6195, 0.3866], ["P", 0.6254, 0.3789, 0.3905], ["As", 0.886, 0.1167, 0.3902], ["P", 0.6192, 0.8746, 0.3818], ["As", 0.8844, 0.6256, 0.3769], ["Ga", 0.0045, 0.2466, 0.3421], ["Ga", 0.2445, 0.0022, 0.3428], ["Ga", 0.011, 0.7595, 0.3399], ["Ga", 0.2525, 0.5045, 0.3399], ["Ga", 0.5085, 0.2509, 0.3449], ["Ga", 0.7485, 0.0052, 0.3425], ["Ga", 0.4966, 0.7424, 0.341], ["Ga", 0.7414, 0.4961, 0.3418], ["P", 0.125, 0.125, 0.2987], ["As", 0.375, 0.375, 0.2987], ["P", 0.125, 0.625, 0.2987], ["As", 0.375, 0.875, 0.2987], ["P", 0.625, 0.125, 0.2987], ["As", 0.875, 0.375, 0.2987], ["P", 0.625, 0.625, 0.2987], ["As", 0.875, 0.875, 0.2987], ["Ga", 0.0044, 0.0, 0.256], ["Ga", 0.2456, 0.25, 0.256], ["Ga", 0.0044, 0.5, 0.256], ["Ga", 0.2456, 0.75, 0.256], ["Ga", 0.5044, 0.0, 0.256], ["Ga", 0.7456, 0.25, 0.256], ["Ga", 0.5044, 0.5, 0.256], ["Ga", 0.7456, 0.75, 0.256], ["P", 0.125, 0.375, 0.2134], ["As", 0.375, 0.125, 0.2134], ["P", 0.125, 0.875, 0.2134], ["As", 0.375, 0.625, 0.2134], ["P", 0.625, 0.375, 0.2134], ["As", 0.875, 0.125, 0.2134], ["P", 0.625, 0.875, 0.2134], ["As", 0.875, 0.625, 0.2134], ["Ga", 0.0044, 0.25, 0.1707], ["Ga", 0.2456, 0.0, 0.1707], ["Ga", 0.0044, 0.75, 0.1707], ["Ga", 0.2456, 0.5, 0.1707], ["Ga", 0.5044, 0.25, 0.1707], ["Ga", 0.7456, 0.0, 0.1707], ["Ga", 0.5044, 0.75, 0.1707], ["Ga", 0.7456, 0.5, 0.1707], ["P", 0.125, 0.125, 0.128], ["As", 0.375, 0.375, 0.128], ["P", 0.125, 0.625, 0.128], ["As", 0.375, 0.875, 0.128], ["P", 0.625, 0.125, 0.128], ["As", 0.875, 0.375, 0.128], ["P", 0.625, 0.625, 0.128], ["As", 0.875, 0.875, 0.128], ["Ga", 0.0044, 0.0018, 0.0834], ["Ga", 0.2457, 0.2524, 0.0833], ["Ga", 0.9966, 0.4999, 0.0824], ["Ga", 0.2419, 0.7512, 0.087], ["Ga", 0.5081, 0.9965, 0.0842], ["Ga", 0.7521, 0.2505, 0.0834], ["Ga", 0.507, 0.4963, 0.0865], ["Ga", 0.7439, 0.7495, 0.088], ["P", 0.1265, 0.3806, 0.039], ["As", 0.3753, 0.1194, 0.0394], ["P", 0.1136, 0.8595, 0.0419], ["As", 0.3833, 0.6336, 0.0494], ["P", 0.621, 0.3656, 0.039], ["As", 0.8869, 0.1372, 0.0372], ["P", 0.6416, 0.8765, 0.0442], ["As", 0.8471, 0.6215, 0.0409], ["Ga", 0.0463, 0.2335, 0.9918], ["Ga", 0.2239, 0.9996, 0.0041], ["Ga", 0.9561, 0.7642, 0.9977], ["Ga", 0.2638, 0.5119, 0.0051], ["Ga", 0.5403, 0.2055, 0.9984], ["Ga", 0.7716, 0.9927, 0.9972], ["Ga", 0.5077, 0.7549, 0.0045], ["Ga", 0.6706, 0.5396, 0.9998], ["O", 0.8287, 0.6342, 0.7402], ["Si", 0.1191, 0.7753, 0.7103], ["N", 0.0311, 0.8781, 0.4864], ["O", 0.0702, 0.2923, 0.6233], ["Al", 0.1764, 0.1974, 0.7666], ["Al", 0.1788, 0.1838, 0.9207], ["O", 0.1497, 0.8457, 0.9372], ["O", 0.4389, 0.0721, 0.7916], ["Al", 0.7871, 0.5076, 0.8536], ["Si", 0.8489, 0.1074, 0.5053], ["O", 0.0392, 0.5575, 0.6139], ["O", 0.2221, 0.6497, 0.9777], ["O", 0.0097, 0.8755, 0.7215], ["O", 0.7336, 0.6472, 0.8286], ["Si", 0.0157, 0.7242, 0.4899], ["O", 0.7669, 0.5061, 0.5146], ["N", 0.1234, 0.6251, 0.9017], ["Si", 0.7374, 0.4563, 0.632], ["N", 0.128, 0.0923, 0.9673], ["O", 0.6356, 0.21, 0.5843], ["N", 0.8987, 0.9, 0.9672], ["O", 0.1736, 0.2718, 0.4683], ["Si", 0.1608, 0.9931, 0.8418], ["Al", 0.4254, 0.9238, 0.8026], ["Al", 0.1398, 0.6317, 0.5731], ["O", 0.0577, 0.6504, 0.6923], ["Si", 0.4967, 0.8885, 0.5793], ["O", 0.2882, 0.9092, 0.8399], ["Al", 0.3339, 0.6871, 0.7696], ["O", 0.4667, 0.4067, 0.7014], ["O", 0.5107, 0.9533, 0.4837], ["Al", 0.3737, 0.0772, 0.6489], ["O", 0.8696, 0.0599, 0.8266], ["Si", 0.4631, 0.2078, 0.7773], ["Si", 0.9945, 0.4143, 0.6277], ["O", 0.438, 0.4796, 0.9086], ["Si", 0.0888, 0.2449, 0.5075], ["N", 0.3915, 0.8346, 0.7568], ["O", 0.2333, 0.7529, 0.5986], ["O", 0.9621, 0.632, 0.9627], ["N", 0.4096, 0.589, 0.6471], ["O", 0.9922, 0.4342, 0.6773], ["N", 0.3273, 0.2844, 0.7631], ["Al", 0.8553, 0.6503, 0.7917], ["N", 0.6534, 0.6278, 0.4506], ["Si", 0.1178, 0.641, 0.7924], ["O", 0.8918, 0.4133, 0.4448], ["O", 0.7682, 0.9953, 0.4878], ["O", 0.7569, 0.2478, 0.7976], ["O", 0.2193, 0.3929, 0.6975], ["N", 0.5536, 0.6212, 0.9694], ["O", 0.7403, 0.9702, 0.6223], ["O", 0.1662, 0.7326, 0.756], ["Al", 0.1359, 0.1494, 0.5921], ["O", 0.1427, 0.0601, 0.8874], ["O", 0.9012, 0.5074, 0.895], ["Al", 0.0411, 0.9665, 0.9365], ["O", 0.8424, 0.8373, 0.7831], ["O", 0.008, 0.2736, 0.7851], ["Si", 0.3972, 0.3585, 0.9338], ["Al", 0.8578, 0.3883, 0.4981], ["O", 0.9958, 0.6873, 0.8124], ["O", 0.2344, 0.5299, 0.5508], ["O", 0.9178, 0.245, 0.8744], ["N", 0.2542, 0.6451, 0.821], ["O", 0.8036, 0.5571, 0.6669], ["O", 0.7968, 0.2372, 0.4841], ["Si", 0.4913, 0.5157, 0.6087], ["Al", 0.617, 0.6703, 0.5699], ["O", 0.4305, 0.8222, 0.5406], ["O", 0.7077, 0.4283, 0.7315], ["Al", 0.6114, 0.3247, 0.7079], ["N", 0.6628, 0.3417, 0.6545], ["O", 0.1698, 0.0889, 0.8049], ["N", 0.7608, 0.8712, 0.6988], ["O", 0.4886, 0.0287, 0.9111], ["Al", 0.9992, 0.3677, 0.8915], ["Al", 0.89, 0.8973, 0.8335], ["N", 0.0896, 0.9951, 0.5746], ["N", 0.6908, 0.1655, 0.8734], ["N", 0.3491, 0.8284, 0.4527], ["Si", 0.5487, 0.9546, 0.9486], ["O", 0.5254, 0.2728, 0.8176], ["Si", 0.8579, 0.8987, 0.7382], ["Al", 0.3539, 0.7665, 0.857], ["Al", 0.2325, 0.9105, 0.5784], ["Si", 0.5642, 0.2688, 0.6216], ["O", 0.5973, 0.6559, 0.8891], ["O", 0.5594, 0.7825, 0.6049], ["N", 0.1007, 0.6453, 0.4541], ["O", 0.8864, 0.0119, 0.9011], ["N", 0.2421, 0.8131, 0.6845], ["O", 0.8998, 0.7836, 0.6384], ["N", 0.6826, 0.7447, 0.5258], ["Al", 0.1669, 0.2433, 0.6702], ["O", 0.8899, 0.0474, 0.7452], ["N", 0.2508, 0.9504, 0.522], ["O", 0.1703, 0.221, 0.5466], ["Si", 0.3637, 0.8844, 0.7094], ["Al", 0.3359, 0.7394, 0.6427], ["Si", 0.8393, 0.9126, 0.6516], ["N", 0.3583, 0.5596, 0.7358], ["N", 0.5033, 0.8022, 0.8331], ["Si", 0.9741, 0.634, 0.9139], ["Si", 0.4637, 0.5621, 0.6959], ["O", 0.8345, 0.1079, 0.5538], ["O", 0.3038, 0.2722, 0.9098], ["O", 0.9386, 0.0146, 0.6616], ["Al", 0.8825, 0.1666, 0.7856], ["N", 0.6335, 0.0794, 0.9702], ["O", 0.4471, 0.8864, 0.9758], ["Si", 0.3371, 0.4032, 0.7305], ["N", 0.097, 0.4168, 0.8483], ["Al", 0.8077, 0.866, 0.9171], ["O", 0.5193, 0.2747, 0.9423], ["Al", 0.6523, 0.9051, 0.5097], ["Si", 0.7326, 0.5591, 0.7142], ["Si", 0.8377, 0.1256, 0.872], ["O", 0.3836, 0.9486, 0.6062], ["O", 0.8838, 0.482, 0.81], ["N", 0.0899, 0.5051, 0.7678], ["N", 0.0106, 0.1046, 0.4948], ["O", 0.8603, 0.4111, 0.6088], ["Si", 0.0943, 0.9799, 0.5217], ["O", 0.0667, 0.3001, 0.9353], ["Si", 0.6353, 0.7504, 0.8519], ["Al", 0.0942, 0.4924, 0.7119], ["O", 0.6601, 0.8663, 0.937], ["Al", 0.3668, 0.5271, 0.5262], ["O", 0.9932, 0.3489, 0.5192], ["O", 0.4692, 0.5822, 0.563], ["O", 0.0466, 0.9051, 0.8382], ["Al", 0.6165, 0.7891, 0.688], ["N", 0.358, 0.7055, 0.9093], ["O", 0.6809, 0.4013, 0.8572], ["O", 0.4236, 0.4892, 0.4802], ["Al", 0.5887, 0.15, 0.9158], ["O", 0.4659, 0.3723, 0.606], ["O", 0.465, 0.8226, 0.6764], ["N", 0.2378, 0.144, 0.6346], ["O", 0.3697, 0.0233, 0.6994], ["N", 0.1126, 0.168, 0.7163], ["Al", 0.9432, 0.6413, 0.6521], ["N", 0.644, 0.5455, 0.6061], ["O", 0.5571, 0.2149, 0.7396], ["O", 0.875, 0.6885, 0.4772], ["Al", 0.0122, 0.0513, 0.7056], ["Si", 0.0183, 0.4136, 0.8034], ["O", 0.599, 0.9761, 0.5583], ["N", 0.6004, 0.6327, 0.7042], ["Si", 0.663, 0.2726, 0.8348], ["Si", 0.3723, 0.8904, 0.4992], ["O", 0.0435, 0.6935, 0.5376], ["Al", 0.1938, 0.5413, 0.8618], ["Si", 0.4867, 0.6181, 0.921], ["O", 0.5011, 0.164, 0.6474], ["O", 0.9023, 0.7497, 0.8962], ["Si", 0.7432, 0.6384, 0.4939], ["Al", 0.7108, 0.0748, 0.5838], ["O", 0.3487, 0.3944, 0.9784], ["Si", 0.2151, 0.7117, 0.9333], ["O", 0.7425, 0.8566, 0.8597]]}, "definitions": "The barrier for holes is the channel's valence edge less the insulator's, and that for electrons is the insulator's conduction edge less the channel's. By our own rule, the glass's valence edge passes over one filled level for every 20 anions, which in oxides usually puts it 0.2 to 0.7 eV under the highest, and with nitrogen can put it further. Its conduction edge passes over up to as many empty levels that are spread over fewer than ten atoms.", "run_times": ["r²SCAN and HSE06 on the channel's crystal in our DFT code (8 atoms): 49 s on 16 vCPUs (AMD EPYC).", "melt, quench and vibrations of the glass with PET-MAD, 6 runs (126 atoms): 1,967 to 2,327 s each on 4 vCPUs (Intel Xeon).", "r²SCAN relaxation of the glass in our DFT code, 6 runs (126 atoms): 115 to 253 s each on 16 vCPUs (AMD EPYC, Intel Xeon).", "levels of the glass in our DFT code, once with HSE06 and twice with dielectric-dependent PBE0, 6 runs (126 atoms): 173 to 290 s each on 16 vCPUs (AMD EPYC, Intel Xeon).", "melt and quench of the insulator on the channel with PET-MAD, 10 runs (250 atoms): 759 to 1,618 s each on 16 vCPUs (AMD EPYC, Intel Xeon).", "r²SCAN relaxation of the stack in our DFT code, 10 runs (250 atoms): 157 to 371 s each on 16 vCPUs (AMD EPYC, Intel Xeon)."]}